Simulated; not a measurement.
{"formula": "YRuB2", "space_group": "Pnma", "property": "electric field gradients and quadrupole couplings", "method": {"name": "r²SCAN", "program": "dft", "known_error": "In our tests on 74 crystals, 83 quadrupole couplings of various elements lay typically 10% from the measured ones, and within 25% four times in five, though small ones can be far off."}, "notes": ["The gradients are for atoms at rest. Vzz is the tensor's principal value of largest size. A coupling is the size of eQVzz/h, for the isotope's tabulated quadrupole moment Q (Stone, IAEA, INDC(NDS)-0833, 2021)."], "caution": "Some of these results are doubtful; see the notes after them.", "structure": {"cell": {"a": 5.9, "b": 5.308, "c": 6.353}, "sites": [["Y", "4c", 0.0106, 0.25, 0.1635], ["Ru", "4c", 0.1814, 0.25, 0.682], ["B", "8d", 0.1304, 0.5847, 0.4608]], "relaxed_in": "r²SCAN", "starting_structure": "a calculated one from the Materials Project"}, "values": {"sites": {"Y": {"Vzz_1e21_V_per_m2": 4.09, "asymmetry": 0.46}, "Ru": {"Vzz_1e21_V_per_m2": 6.13, "asymmetry": 0.85, "isotope": "101Ru", "quadrupole_coupling_size_MHz": 68.2, "highest_NQR_line_MHz": 18.5}, "B": {"Vzz_1e21_V_per_m2": 0.29, "asymmetry": 0.94, "Vzz_axis": "along a", "isotope": "11B", "quadrupole_coupling_size_MHz": 0.284, "highest_NQR_line_MHz": 0.161}}}, "ground_state": {"method": "r²SCAN", "program": "dft", "energy_above_hull_meV_per_atom": 2, "magnetic_order": "none"}, "notes_on_the_results": {"notes": ["By Löwdin's projections, B's p orbital along the axis of Vzz holds 0.85 electrons, and the two across it 0.88 each on average. These counts move charge from anions to cations, so they compare only between sites with like neighbours, and to about 0.03 electron. So small an imbalance says little about the gradient.", "At Y and Ru, a coarser mesh of k-points may change the gradient by up to a quarter, or by 0.04 × 10²¹ V/m² where it is small.", "Where the asymmetry is near 1, Vzz's sign and axis say little."]}, "run_times": {"this_property": ["r²SCAN single point with electric field gradients, 2 runs (16 atoms): 5 s (448 k-points) and 12 s (1,008 k-points) on 16 vCPUs (AMD EPYC).", "r²SCAN single point (16 atoms, 448 k-points): 10 s on 16 vCPUs (AMD EPYC).", "Together these used 7.2 vCPU-minutes."]}}